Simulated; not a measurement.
{"formula": "Li3SbO4", "space_group": "P2/c", "property": "point defect", "of": {"defect": "O vacancy", "site": ["O", "4g", 0.255, 0.1386, 0.0227]}, "method": {"name": "HSE06 supercell at one k-point, with the atoms held where r²SCAN left them after a search in PBEsol, and corrected for its size", "program": "VASP 6.6.1, with our DFT code for the band gap and the permittivities, and pydefect 0.10.1 for the correction", "known_error": "Seven anion vacancies' levels were 0.5 eV from measured ones on average."}, "notes": ["VASP then ran HSE06 on three of the defect's structures and on the perfect cell, with the atoms held. Those are the states that were stable in r²SCAN or might become so, and the hybrid hasn't tested any other charge. The valence-band top is the perfect cell's highest level, moved by r²SCAN's step from its k-point to the true top, and the gap of 5.1 eV is HSE06's by our DFT code. These values leave out spin–orbit coupling, which hardly changes the ground state's gap.", "The remaining notes are on the crystal's structure and ground state.", "The gap in r²SCAN is typically 20 to 30% too narrow, by our tests."], "caution": "Some of these results are doubtful; see the notes after them.", "values": {"host_band_gap_eV": 5.15, "stable_charges": [2, 0], "further_charges_may_be_stable": true, "transition_levels": [{"charges": "+2/0", "above_valence_band_eV": 2.44, "below_conduction_band_eV": 2.71}]}, "structure": {"cell": {"a": 5.113, "b": 6.079, "c": 5.113, "beta": 108.54}, "sites": [["Li", "2e", 0, 0.0709, 0.25], ["Li", "2e", 0, 0.6469, 0.25], ["Li", "2f", 0.5, 0.8891, 0.25], ["Sb", "2f", 0.5, 0.3555, 0.25], ["O", "4g", 0.255, 0.1386, 0.0227], ["O", "4g", 0.2762, 0.3977, 0.5061]], "relaxed_in": "r²SCAN", "starting_structure": "a measured one from the Crystallography Open Database"}, "ground_state": {"method": "r²SCAN", "program": "our DFT code", "energy_above_hull_meV_per_atom": 0, "magnetic_order": "none"}, "notes_on_the_results": {"notes": ["Charges from +2 to 0 were calculated, in a supercell of 96 atoms whose images lie 9.9 Å apart. There, at one mean-value k-point, away from Γ, VASP relaxed seven defect structures with PBEsol, and then, with r²SCAN, the best at each charge that the defect held. A relaxation stops, often at its first step in the second functional, once it is predicted to gain under 4 meV more in the first or 8 meV in the second, and that gain is counted. One that runs out of steps may have up to 50 meV left. The size correction (after Kumagai and Oba) uses a static permittivity of 11.6 to 14.1 by axis. Of two sites it is on the one that is lowest at a charge of +2, by 0.38 eV in PBEsol. Its other charges were started only there, and on another site its levels may differ.", "As the Fermi level rises through the gap, the defect's charge goes from +2 to 0. (+2/0) lies 2.44 eV above the valence-band top and 2.71 eV below the conduction-band bottom. It takes more than one electron at once, but there the charge +1 lies 0.02 eV higher, so near that a negative U isn't shown. No negative state was found to be stable in the gap.", "Counting from the valence-band top, the study from r²SCAN's energies, in the same gap, has (+2/+1) at 2.31 eV; (+1/0) at 2.42 eV.", "At a charge of +2, its nearest Sb (at first 1.93 Å away) moves about 0.3 Å outwards, and its 5 nearest Li (at first 2.03 to 2.16 Å away) move by 0.2 to 0.5 Å outwards. At a charge of 0, its nearest Sb (at first 1.93 Å away) moves about 0.25 Å inwards, and its 5 nearest Li (at first 2.03 to 2.16 Å away) move about 0.25 Å outwards.", "No run was made at a negative charge, since the search stops where PBEsol shows no level of the defect's own for more electrons, so such a state isn't ruled out.", "HSE06 often makes so wide a gap too narrow, by a few tenths of an eV or, in the widest, by over 2 eV, so levels may lie further from one edge or both than is given, and one just inside the true gap may be missed."]}, "run_times": {"this_property": ["Our DFT code, r²SCAN single point (16 atoms, 60 k-points): 8 s on 4 vCPUs (Intel Xeon 6975P-C).", "Our DFT code, HSE06 single point with band energies (16 atoms, 45 k-points, bands at 2 k-points): 59 s on 16 vCPUs (Intel Xeon).", "Our DFT code, r²SCAN single point with band energies (16 atoms, 126 k-points, bands at 4 k-points): 13 s on 4 vCPUs (Intel Xeon 6975P-C).", "Our DFT code, r²SCAN DFPT Γ-point phonons, permittivity and Born charges with their ground state (16 atoms, 60 k-points, further k-points of its own for the field's response): 26 s on 16 vCPUs (AMD EPYC).", "pydefect, finite-size charge corrections, 9 runs: 2 to 3 s each on 4 vCPUs, summing to 23 s.", "Its runs, timed or not, include those on the perfect crystal, and the semilocal search for the defect's structures."]}}